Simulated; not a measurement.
{"formula": "Zr10CrSb4As", "space_group": "I422", "property": "Bader charges", "method": {"name": "r²SCAN, with Bader's analysis of the density", "program": "our DFT code", "known_error": "In our tests on over 100 crystals, our DFT code's and VASP's mean charges of an element differed by 0.01 e in the median, and by about 0.3 e at most, in perchlorates, where our DFT code's match a calculation with all the electrons."}, "notes": ["Sites are numbered by element in the order of the structure's list, and are given only where an element's atoms differ by 0.05 e or more.", "A Bader charge is not an oxidation state: in a salt it's usually smaller, and in an alloy it also counts how the atoms share the space.", "Our own script averages the atoms' charges, and gives any maximum of the density on a bond between two like atoms of a non-metal or metalloid to those atoms.", "Electrons between the atoms, as in an electride, count as an atom's unless the density has a maximum there.", "The values leave out spin–orbit coupling.", "The remaining notes are on the crystal's structure and ground state.", "r²SCAN puts the magnetic metals Cr, Fe and Co too low in energy beside many of their compounds, so one that has been made can seem unstable, most of all where that element is among its competing phases.", "r²SCAN can give a metal moments that are too large, or that the real one lacks, and can choose the wrong order."], "values": {"mean_charges_e": {"Zr": 0.97, "Cr": -1.04, "Sb": -1.72, "As": -1.84}, "charges_of_unlike_sites_e": {"Zr1": 0.8, "Zr2": 1.02}, "mean_basin_volumes_Å3": {"Zr": 17.7, "Cr": 19.6, "Sb": 30.3, "As": 23.8}}, "structure": {"cell": {"a": 11.122, "c": 5.515}, "sites": [["Zr", "4c", 0, 0.5, 0], ["Zr", "16k", 0.0757, 0.2113, 0.7532], ["Cr", "2a", 0, 0, 0], ["Sb", "8j", 0.3367, 0.8367, 0.25], ["As", "2b", 0, 0, 0.5]], "relaxed_in": "r²SCAN", "starting_structure": "a calculated one, made by putting other elements into a structure from the Materials Project or the Crystallography Open Database and relaxing it with the learned potential PET-OMat"}, "ground_state": {"method": "r²SCAN", "program": "our DFT code", "energy_above_hull_meV_per_atom": 31, "magnetic_order": "antiferromagnetic"}, "run_times": {"this_property": ["Our DFT code, r²SCAN single point with Bader charges (32 atoms, 160 k-points, spin-polarised): 5.9 min on 16 vCPUs (AMD EPYC)."]}}